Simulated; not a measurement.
{"formula": "CaHg(CO3)2", "space_group": "R-3", "property": "spin–orbit splittings at the band edges", "method": {"name": "r²SCAN with spin–orbit coupling", "program": "dft", "known_error": "In our tests on 11 semiconductors with no atom heavier than tellurium, r²SCAN's split-off energies were typically 5% under the measured ones (in Carrier and Wei, arXiv:cond-mat/0403409), while its gaps are usually too narrow, and its spin splittings have had only one test against measurement (Sakano et al., arXiv:1205.3005)."}, "notes": ["The bands, and so the gap, were made self-consistent with spin–orbit coupling, with no atom moved.", "The crystal has an inversion, which with time reversal keeps every level twofold, so no band's spins are split.", "Coordinates of k are in the reciprocal axes of the conventional cell.", "The remaining notes are on the crystal's structure and ground state.", "The gap in r²SCAN is typically 20 to 30% too narrow, by our tests."], "values": {"r²SCAN_gap_without_the_coupling_eV": 2.56, "r²SCAN_gap_with_the_coupling_eV": 2.54, "valence_top_at": "zone-boundary point k = (0.5, 0, 0.5)", "conduction_bottom_at": "Γ", "valence_spin_splitting_meV": 0, "valence_spin_splitting_coefficient_α_eV_Å": 0, "conduction_spin_splitting_meV": 0, "conduction_spin_splitting_coefficient_α_eV_Å": 0}, "structure": {"cell": {"a": 5.039, "c": 16.746}, "sites": [["Ca", "3a", 0, 0, 0], ["Hg", "3b", 0, 0, 0.5], ["C", "6c", 0, 0, 0.2486], ["O", "18f", 0.0116, 0.2608, 0.7507]], "relaxed_in": "r²SCAN", "starting_structure": "a calculated one, made by putting other elements into a structure from the Materials Project or the Crystallography Open Database and relaxing it with the learned potential PET-OMat"}, "ground_state": {"method": "r²SCAN", "program": "dft", "energy_above_hull_meV_per_atom": 0, "magnetic_order": "none"}, "notes_on_the_results": {"notes": ["Without the coupling, neither edge is a threefold level that lies clear of the other bands, so no split-off energy is given."]}, "run_times": {"this_property": ["r²SCAN+SOC single point with band energies (10 atoms, 81 k-points, with a search for the band edges over many further k-points): 12 s on 16 vCPUs (Intel Xeon)."]}}